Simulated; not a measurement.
{"material": "A free film of cubic (Fm-3m) ZrO2 with (111) faces, 4 layers of cations thick, at its crystal's own lattice, bare", "series": ["A free film of ZrO2 with faces that come from the fluorite cube's {111}, 4 layers of cations thick, at its crystal's own lattice, bare. What changes is the phase and its face.", "A free film of cubic (Fm-3m) ZrO2 with (111) faces, at its crystal's own lattice, bare. What changes is the thickness.", "A free film of a compound in the phase cubic (Fm-3m) with (111) faces, 4 layers of cations thick, at its crystal's own lattice, bare. What changes is the compound."], "method": "Plane-wave PAW DFT in VASP 6.6.1, with static nuclei and a 600 eV cutoff, on a neutral periodic film of Zr16O32 with 14 Å of vacuum and a dipole correction. It was cut from the crystal's r²SCAN+rVV10 structure (indexed on a cell of 5.080, 5.080 and 5.080 Å at 90.0°, 90.0° and 90.0°), with a face of 7.184 × 7.184 Å at 60.0°. Energies are on a 1×2 k-mesh that is shifted off Γ. Levels are on a 2×2 one with Γ, which can miss a band's edge, and so are HSE06's energies, as differences from r²SCAN+rVV10's. One-shot HSE06 is HSE06's energy and levels on r²SCAN+rVV10's orbitals, without self-consistency. There is no vibrational energy, substrate or electrode. The learned potential PET-MAD, with an electrostatic term of ours, relaxed 242 arrangements of a face on 1 cut between the layers of cations, with the inside held, and then 35 whole films. With its steps, r²SCAN+rVV10 relaxed 3 structures, and this is the lowest that keeps the phase. The others ended -0.43 and -0.43 eV from it. No larger cell was searched, and no other phase unless the film fell into it. It was held to the symmetry that it was cut with. The other functionals' values are single points on that structure and on its crystal's. By our own marks, a film keeps its phase if at most a twentieth of its middle layers' bonds break, as few are new, and as vectors they lie within 0.11 Å of the crystal's on average. A bond that moves by over 1.2 Å counts as broken.", "known_errors": ["r²SCAN+rVV10's bare surface energies, as means over Wulff shapes, against 17 measured on oxides, nearly all by calorimetry on powders: 28% off on average (our mark is 25%), and 7 are too large in size; the changes between them are 79% off (mark 50%), and 37 of 49 go the right way. This missed our marks. The measurements disagree too: monoclinic ZrO2 has 3.45 J/m² by its heat of solution (Radha et al., 2009), and 1.93 by that of adsorbing water (Drazin and Castro, 2015).", "r²SCAN+rVV10's shifts of the outer atoms, against 18 from diffraction on TiO2, Al2O3, MgO and ZnO: 64% off on average (our mark is 40%), and 12 are too large in size; 16 of 18 have the right sign. This missed our marks.", "The crystals' ionisation energies in HSE06, one-shot or self-consistent, against 9 from photoemission on oxides and GaN: 7% off on average (our mark is 10%), and 3 are too large in size; the changes between them are 71% off (mark 50%), and 24 of 27 go the right way. This missed our marks.", "A search with twice the effort, from another seed, found a lower form, by over 0.02 J/m², in 0 of 40 bare films that keep their phase. The largest gain was 0.00 J/m², or 0% of their mean surface energy.", "The records give the forms so found, but a film with no such start may have missed as much.", "In PBEsol, Quantum ESPRESSO's energies for each area differ from VASP's by 1.1% on average, in 82 of our bare films.", "On average over the 319 of our bare ZrO2 films that had both, one-shot HSE06 differs from self-consistent HSE06 by 0.2% in the energy for each area, +0.05 eV (+0.6%) in the ionisation energy and +0.12 eV (+2.4%) in the gap."], "thickness_at_the_crystal's_density_nm": 1.17, "r²SCAN+rVV10_phase": "Of the 96 bonds that its middle has as cut, it has broken 0, and it has made 0 new. As vectors they lie 0.01 Å from the crystal's. The coordination there is 8.0. So it keeps its phase, but only while its symmetry is held. Without its symmetry, the lowest film that was found lies 0.43 eV a cell (27 meV per cation) lower in r²SCAN+rVV10, at the same lattice. Of the 96 bonds that that one's middle has as cut, it has broken 0, and it has made 0 new. As vectors they lie 0.21 Å from the crystal's. The coordination there is 7.2. So it has left its phase, as it was cut. Of the compound's crystals that we calculated, each turned and strained to fit, the nearest to its middle is tetragonal (P4₂/nmc), with the atoms a root-mean-square 0.06 Å off, and the next is cubic P-43m (the rhombohedral R3m phase before any strain), at 0.15 Å.", "energies": {"about": "The film's energy over that of its crystal, for the area of its two faces, so it's their mean.", "surface_energy_J_per_m2": {"r²SCAN+rVV10": 1.27, "r²SCAN": 1.035, "PBEsol": 1.022, "LDA": 1.268, "one-shot HSE06": 0.967, "HSE06": 0.969, "spread_as_percent_of_the_main_value": 24}, "the_compound's_usual_phase": "monoclinic (P2₁/c)", "the_film's_energy_over_that_phase's_crystal_meV_per_cation": {"r²SCAN+rVV10": 581.0, "r²SCAN": 528.5, "PBEsol": 499.5, "LDA": 537.0, "one-shot HSE06": 511.7, "HSE06": 507.7}, "its_own_crystal's_part_of_that_meV_per_cation": {"r²SCAN+rVV10": 138.1, "r²SCAN": 167.6, "PBEsol": 143.3, "LDA": 94.9, "one-shot HSE06": 174.4, "HSE06": 169.9}}, "r²SCAN+rVV10_stress": {"about": "The film's stress beyond its crystal's, as the mean of its two faces. It's positive where a face would shrink, and x is along the cell's first axis.", "surface_stress_N_per_m": {"xx": 5.56, "yy": 5.55, "xy": 0.0}}, "levels_eV": {"the_top's_vacuum_over_the_bottom's": {"r²SCAN+rVV10": 0.0, "r²SCAN": 0.0, "PBEsol": 0.0, "LDA": 0.0, "HSE06": 0.0}, "about_the_edges": "Against the vacuum beside each face. The film's own edges are its last filled and first empty levels, wherever in the film they lie. The crystal's edges are those of the bulk, placed by the mean potential at the middle layers' cations, so they leave out surface states and confinement.", "the_film's_own_edges": {"r²SCAN+rVV10": {"top": {"ionisation_energy": 7.22, "electron_affinity": 3.11}, "bottom": {"ionisation_energy": 7.22, "electron_affinity": 3.11}, "gap": 4.11}, "one-shot HSE06": {"top": {"ionisation_energy": 7.93, "electron_affinity": 2.62}, "bottom": {"ionisation_energy": 7.93, "electron_affinity": 2.62}, "gap": 5.31}, "HSE06": {"top": {"ionisation_energy": 7.88, "electron_affinity": 2.67}, "bottom": {"ionisation_energy": 7.88, "electron_affinity": 2.67}, "gap": 5.21}}, "the_crystal's_edges": {"r²SCAN+rVV10": {"top": {"ionisation_energy": 7.16, "electron_affinity": 3.28}, "bottom": {"ionisation_energy": 7.16, "electron_affinity": 3.28}, "gap": 3.88}, "one-shot HSE06": {"top": {"ionisation_energy": 7.86, "electron_affinity": 2.78}, "bottom": {"ionisation_energy": 7.86, "electron_affinity": 2.78}, "gap": 5.08}, "HSE06": {"top": {"ionisation_energy": 7.82, "electron_affinity": 2.83}, "bottom": {"ionisation_energy": 7.82, "electron_affinity": 2.83}, "gap": 4.99}}}, "r²SCAN+rVV10_structure": {"about": "Coordinations are Hoppe's effective ones, with their weighted bond lengths. An anion's charge is Bader's, with its hydrogens'. A face's anions are those down to 1.2 Å under its outer layer of cations.", "space_group_within_0.05_A": "P-3m1", "its_cut_leaves_two_like_faces": true, "the_crystal": {"coordination": 8.0, "bond_A": 2.2, "bader_charge_e": 2.72, "anions": ["8 O on 4 cations at 2.20 Å, -1.36 e"]}, "layers_of_cations_from_the_top": {"coordination": [7.0, 8.0, 8.0, 7.0], "bond_A": [2.198, 2.196, 2.196, 2.198], "bader_charge_e": [2.69, 2.72, 2.72, 2.69]}, "spacings_between_them_A": [2.886, 2.953, 2.886], "their_changes_from_the_crystal's_percent": [-1.6, 0.7, -1.6], "each_face's_anions_and_any_foreign_ones_inside": {"top": ["4 O on 3 cations at 2.22 Å, -1.35 e", "4 O on 4 cations at 2.19 Å, -1.35 e"], "bottom": ["4 O on 3 cations at 2.22 Å, -1.35 e", "4 O on 4 cations at 2.19 Å, -1.35 e"]}, "cell_A": [[7.184, 0.0, 0.0], [3.592, 6.221, 0.0], [0.0, 0.0, 24.3]], "fractional_positions": {"O": "0.5000 0.5000 0.7119; 0.0000 0.0000 0.7119; 0.5000 0.0000 0.7119; 0.0000 0.5000 0.7119; 0.6667 0.6667 0.6492; 0.1667 0.1667 0.6492; 0.1667 0.6667 0.6492; 0.6667 0.1667 0.6492; 0.8333 0.8333 0.5913; 0.3333 0.3333 0.5913; 0.8333 0.3333 0.5913; 0.3333 0.8333 0.5913; 0.0000 0.0000 0.5307; 0.5000 0.5000 0.5307; 0.5000 0.0000 0.5307; 0.0000 0.5000 0.5307; 0.1667 0.1667 0.4693; 0.6667 0.6667 0.4693; 0.1667 0.6667 0.4693; 0.6667 0.1667 0.4693; 0.3333 0.3333 0.4087; 0.8333 0.8333 0.4087; 0.8333 0.3333 0.4087; 0.3333 0.8333 0.4087; 0.5000 0.5000 0.3508; 0.0000 0.0000 0.3508; 0.5000 0.0000 0.3508; 0.0000 0.5000 0.3508; 0.1667 0.1667 0.2881; 0.6667 0.6667 0.2881; 0.1667 0.6667 0.2881; 0.6667 0.1667 0.2881", "Zr": "0.3333 0.3333 0.6795; 0.3333 0.8333 0.6795; 0.8333 0.3333 0.6795; 0.8333 0.8333 0.6795; 0.6667 0.6667 0.5608; 0.6667 0.1667 0.5608; 0.1667 0.6667 0.5608; 0.1667 0.1667 0.5608; 0.0000 0.0000 0.4392; 0.0000 0.5000 0.4392; 0.5000 0.0000 0.4392; 0.5000 0.5000 0.4392; 0.3333 0.3333 0.3205; 0.3333 0.8333 0.3205; 0.8333 0.3333 0.3205; 0.8333 0.8333 0.3205"}}, "run_times": ["a crystal's r²SCAN+rVV10 relaxation in VASP, with steps from PET-MAD, 2 runs (12 atoms): 330 to 446 s each on 8 vCPUs (Intel Xeon).", "a search of the faces with the learned potential PET-MAD, 2 runs (48 atoms): 312 to 371 s each on 16 vCPUs (AMD EPYC, Intel Xeon).", "a film's r²SCAN+rVV10 relaxation in VASP, with steps from PET-MAD, 3 runs (48 atoms): 428 to 1,143 s each on 16 vCPUs (AMD EPYC, Intel Xeon).", "a film's single points in VASP, in r²SCAN+rVV10, r²SCAN, PBEsol and the LDA, with Bader's charges by critic2 (48 atoms): 739 s on 16 vCPUs (AMD EPYC).", "a film's one-shot HSE06 single point in VASP, after one in r²SCAN+rVV10 (48 atoms): 746 s on 16 vCPUs (AMD EPYC).", "a film's HSE06 single point in VASP, after one in r²SCAN+rVV10 (48 atoms): 6,475 s on 32 vCPUs (AMD EPYC).", "a crystal's single points in VASP, in r²SCAN+rVV10, r²SCAN, PBEsol and the LDA, with Bader's charges by critic2, 2 runs (12 atoms): 271 to 314 s each on 8 vCPUs (AMD EPYC).", "a crystal's one-shot HSE06 single point in VASP, after one in r²SCAN+rVV10, 3 runs (12 atoms): 185 to 311 s each on 8 vCPUs (AMD EPYC).", "a crystal's HSE06 single point in VASP, after one in r²SCAN+rVV10, 3 runs (12 atoms): 572 to 1,685 s each on 32 vCPUs (AMD EPYC, Intel Xeon).", "a crystal's r²SCAN+rVV10 relaxation in VASP, with steps from PET-MAD, 10 runs (12 to 24 atoms): 274 to 1,537 s each on 16 vCPUs (AMD EPYC, Intel Xeon).", "a crystal's single points in VASP, in r²SCAN+rVV10, r²SCAN, PBEsol and the LDA, with Bader's charges by critic2 (12 atoms): 179 s on 16 vCPUs (AMD EPYC)."]}